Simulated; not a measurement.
{"formula": "Ni2Pt6Zn", "space_group": "P4_2/mnm", "property": "Bader charges", "method": {"name": "r²SCAN, with Bader's analysis of the density", "program": "our DFT code", "known_error": "In our tests on over 100 crystals, our DFT code's and VASP's mean charges of an element differed by 0.01 e in the median, and by about 0.3 e at most, in perchlorates, where our DFT code's match a calculation with all the electrons."}, "notes": ["Sites are numbered by element in the order of the structure's list, and are given only where an element's atoms differ by 0.05 e or more.", "A Bader charge is not an oxidation state: in a salt it's usually smaller, and in an alloy it also counts how the atoms share the space.", "Our own script averages the atoms' charges, and gives any maximum of the density on a bond between two like atoms of a non-metal or metalloid to those atoms.", "Electrons between the atoms, as in an electride, count as an atom's unless the density has a maximum there.", "The values leave out spin–orbit coupling.", "The remaining notes are on the crystal's structure and ground state.", "r²SCAN can give a metal moments that are too large, or that the real one lacks, and can choose the wrong order."], "structure": {"cell": {"a": 8.095, "c": 3.876}, "sites": [["Ni", "4f", 0.3266, 0.3266, 0], ["Pt", "4g", 0.3456, 0.6544, 0], ["Pt", "8i", 0.0045, 0.6741, 0], ["Zn", "2a", 0, 0, 0]], "relaxed_in": "r²SCAN", "starting_structure": "a calculated one from the Alexandria database"}, "values": {"mean_charges_e": {"Ni": 0.46, "Pt": -0.28, "Zn": 0.74}, "charges_of_unlike_sites_e": {"Pt1": -0.32, "Pt2": -0.26}, "mean_basin_volumes_Å3": {"Ni": 10.1, "Pt": 16.2, "Zn": 9.5}}, "ground_state": {"method": "r²SCAN", "program": "our DFT code", "energy_above_hull_meV_per_atom": 22, "magnetic_order": "ferromagnetic"}, "run_times": {"this_property": ["Our DFT code, r²SCAN single point with Bader charges (18 atoms, 324 k-points, spin-polarised): 2.5 min on 16 vCPUs (Intel Xeon)."]}}